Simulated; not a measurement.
{"material": "amorphous SiO₂/largely crystalline HfO₂ with an oxide layer of 75% Sc and 25% P", "family": "dipole layers between amorphous silica and largely crystalline hafnia", "design": {"dopant": "P", "codopant": "Sc", "share": 75}, "added_cations_1e14_per_cm2": {"P": 1.81, "Sc": 5.44}, "method": "Learned potentials made this structure. NEP89 quenched the two films, and PET-MAD relaxed them, and then, with every mass set to 25 u, melted the middle of the stack at 5000 K, held it at 3200 K for 4.5 ps, cooled it to 1400 K in 9 ps and then to 100 K, and relaxed it. r²SCAN at 500 eV (PAW, Γ point, dipole correction) then relaxed it for up to 12 steps, towards 0.12 eV/Å. Atoms tagged 0 stayed where the potentials put them, and those tagged 2 moved as one body. The undoped stacks' and crystalline oxides' values were calculated beforehand in the DFT code, with the same PAW files. A threshold shift is the vacuum step of a blank, which is the same stack with a layer of HfO₂, less this stack's. In trials with P alone, no chain of bonds joined the silica to the hafnia in 3 of 16 cells. The shift of such a cell is that of two separate faces with the oxide between them, and not of a bonded gate stack.", "check_against_measurements": "This method missed its check: for six elements, differences between mean shifts were 0.32 V off, where 0.25 was allowed and predicting no change gives 0.44. That supports a large change's direction, and not its size. The other quantities are unchecked. No measured shift was compared for P. Measured with Sc alone, in other stacks: −0.05 V for a whole film of its oxide, with fixed charge taken out (Adachi et al., ECS Transactions 11(4), 157, 2007).", "limits": "There is no silicon channel, gate metal or fixed charge, and the layer was put at the interface by hand. The potentials have no explicit long-range electrostatics. PET-MAD's energies favour large dipoles more than r²SCAN's do, so it probably exaggerates differences between layers. The slab's free faces can set its gap. The melt's height is fixed by an assumed volume for each oxide, which the added thickness mostly repeats.", "note": "This is one small glass. Its step scatters from glass to glass by 0.6 to 1.2 V, depending on the layer, so only the mean of many is a prediction. A state's shares are as the DFT code divides it among the atoms, and another division would give other shares.", "zero_of_the_shifts": "The blank only adds HfO₂ to HfO₂, which should shift nothing, yet its vacuum step lies 0.26 ± 0.05 V from that of the stack with no layer, for an unknown cause. So the zero of these shifts is unsure by about that much, and those from the blank were mostly more negative than the measured ones. This layer's mean shift is negative from the blank and positive from the stack with no layer, so the calculation doesn't show which way it moves a threshold.", "threshold_shift_of_all_cells_V": {"mean": -0.219, "standard_error": 0.077, "cells": 128, "mean_from_the_stack_with_no_layer": 0.046}, "r2SCAN": {"vacuum_step_hafnia_less_silica_eV": -0.439, "slab_gap_eV": 3.842, "highest_filled_state_shares": {"O": 0.95, "Si": 0.0, "Hf": 0.05, "Sc": 0.01, "P": 0.0}, "lowest_empty_state_shares": {"O": 0.29, "Si": 0.02, "Hf": 0.02, "Sc": 0.68, "P": 0.0}, "threshold_shift_V": -0.108, "largest_force_left_eV_per_angstrom": 0.109, "dopants": {"P": {"effective_coordination_number": 3.96, "oxygen_bond_angstrom": 1.539, "share_of_its_oxygens_on_Si": 0.0, "share_of_its_oxygens_on_Hf": 0.62}, "Sc": {"effective_coordination_number": 4.57, "oxygen_bond_angstrom": 2.057, "share_of_its_oxygens_on_Si": 0.26, "share_of_its_oxygens_on_Hf": 0.61}}, "Si_O_Si_bridges": 46, "oxygens_on_one_Si": 5, "O_O_bonds": 0}, "structure_from_the_learned_potentials": {"cell_angstrom": [10.5, 10.5, 29.0], "elements": "O O Si Si O O O O O Si O O O Si Si Si O O Si O Si O O Si O Si O Si O O O O O O O Si Si O Si O Si Si Si O O O Si Si O Si O O O O Si O O Si O O O O O O Si O O O O O Si O Hf O O O O Hf Hf Hf O O O O O Hf O Hf O Hf O O O O Hf Hf O O Hf O O O Hf Hf Hf O O O O Hf O O Hf O O Hf Hf O O O O O O O O Hf O Hf O O O O Hf O O O Hf Hf O Hf O O Hf O Sc O Sc O O O O Sc O O O Sc O O O O O P Sc O P Sc", "tags": "0101110001010011111010110011101101100000001000010100000110111011010100112212122211112121211122221212111212221122211211221221111211121221222112121111111111111111111111", "positions_angstrom": [[4.548, 9.423, 6.24], [9.838, 3.486, 9.31], [1.286, 8.733, 8.849], [0.612, 2.55, 9.704], [4.064, 3.404, 15.291], [3.396, 1.366, 10.709], [8.358, 1.677, 8.41], [8.595, 7.397, 7.704], [8.01, 4.345, 7.516], [4.6, 6.553, 10.259], [7.079, 8.586, 5.751], [0.339, 1.495, 10.899], [4.397, 6.359, 8.627], [4.321, 5.8, 7.131], [5.402, 8.896, 12.059], [3.452, 0.827, 12.255], [8.81, 8.591, 10.028], [6.482, 6.105, 13.762], [9.145, 5.816, 11.623], [0.946, 1.65, 8.392], [9.357, 7.332, 9.132], [2.76, 8.645, 8.162], [5.914, 1.418, 9.653], [4.043, 3.632, 13.627], [8.089, 6.135, 5.524], [7.242, 4.876, 6.171], [7.045, 9.128, 11.973], [4.426, 2.09, 9.702], [4.702, 10.325, 12.172], [6.336, 0.711, 5.268], [4.804, 8.103, 10.728], [3.192, 5.876, 10.848], [6.229, 2.314, 7.308], [4.885, 8.176, 13.412], [2.743, 3.934, 12.449], [0.662, 1.818, 6.782], [0.393, 9.435, 6.175], [3.767, 2.085, 8.242], [6.037, 2.273, 5.71], [2.039, 2.406, 6.206], [8.977, 3.139, 7.979], [6.831, 1.205, 8.308], [0.704, 10.495, 11.424], [0.237, 0.528, 5.876], [6.647, 10.227, 7.687], [4.456, 2.57, 5.569], [3.451, 2.866, 6.825], [8.613, 8.777, 11.638], [1.895, 8.942, 5.733], [3.004, 4.24, 10.846], [9.952, 2.892, 6.697], [6.951, 3.549, 5.199], [3.434, 4.455, 7.107], [9.718, 8.455, 5.581], [8.378, 7.651, 6.116], [4.385, 3.635, 10.235], [1.756, 3.652, 10.037], [3.227, 8.516, 6.588], [9.831, 9.814, 12.038], [7.976, 4.796, 12.12], [1.956, 0.162, 12.481], [3.613, 6.975, 6.26], [5.469, 3.893, 12.854], [5.828, 5.826, 11.06], [6.135, 9.835, 6.19], [8.965, 6.041, 10.023], [0.512, 7.299, 9.026], [8.825, 7.299, 12.377], [0.296, 9.447, 7.788], [5.799, 5.492, 6.565], [6.409, 5.146, 12.445], [1.295, 9.537, 10.242], [1.509, 0.071, 22.272], [5.344, 8.825, 21.792], [6.736, 2.0, 14.969], [0.141, 0.074, 23.744], [0.956, 5.441, 15.006], [9.346, 1.82, 23.372], [1.508, 7.071, 22.27], [9.346, 8.819, 23.374], [9.044, 8.858, 14.835], [9.297, 1.492, 14.739], [4.297, 10.488, 16.092], [3.844, 1.942, 13.355], [5.389, 7.074, 23.75], [7.691, 6.958, 18.05], [8.201, 0.07, 23.8], [5.011, 5.225, 19.638], [2.621, 1.821, 21.988], [2.778, 7.034, 18.282], [1.135, 5.574, 17.796], [3.774, 5.25, 17.966], [0.142, 7.074, 23.745], [8.201, 3.571, 23.799], [4.093, 8.819, 23.376], [6.758, 7.071, 22.277], [5.915, 2.156, 17.892], [0.094, 5.326, 21.787], [3.099, 10.152, 17.587], [7.869, 1.821, 21.988], [8.075, 0.781, 16.671], [9.28, 10.359, 20.099], [7.508, 3.514, 18.313], [1.509, 3.571, 22.271], [5.326, 8.728, 19.645], [8.2, 7.07, 23.801], [5.389, 0.073, 23.749], [7.87, 5.322, 21.987], [4.004, 7.003, 19.922], [4.969, 1.898, 19.737], [7.872, 8.82, 21.988], [5.39, 3.573, 23.751], [4.093, 5.32, 23.377], [9.547, 9.49, 17.786], [3.674, 5.388, 14.109], [4.094, 1.82, 23.377], [7.955, 0.055, 18.646], [1.615, 8.765, 18.003], [0.094, 8.825, 21.788], [5.343, 5.326, 21.793], [9.344, 7.166, 19.272], [0.141, 3.572, 23.743], [2.948, 3.572, 23.799], [6.494, 7.361, 16.058], [2.909, 1.856, 17.482], [10.465, 1.678, 19.787], [3.958, 3.516, 19.958], [6.758, 0.07, 22.277], [6.543, 7.027, 20.058], [0.828, 3.558, 20.128], [4.214, 8.492, 17.966], [2.949, 0.07, 23.799], [4.89, 6.985, 14.946], [0.094, 1.826, 21.786], [2.622, 8.821, 21.984], [1.267, 0.124, 20.067], [9.345, 5.321, 23.373], [6.757, 3.571, 22.277], [5.342, 1.826, 21.793], [0.131, 5.429, 19.608], [1.33, 7.086, 20.052], [2.948, 7.07, 23.798], [0.121, 8.874, 19.484], [2.621, 5.321, 21.986], [8.082, 7.217, 14.79], [8.875, 6.326, 16.398], [9.812, 10.214, 15.885], [6.506, 5.298, 18.117], [0.117, 5.434, 12.1], [3.243, 6.921, 16.127], [8.559, 2.016, 19.114], [4.995, 1.756, 16.027], [8.419, 3.283, 16.321], [6.535, 3.568, 20.119], [1.335, 3.216, 16.034], [2.792, 4.888, 16.162], [1.379, 0.537, 16.104], [0.369, 1.914, 17.831], [4.046, 0.138, 19.318], [6.468, 0.115, 20.126], [9.184, 4.648, 18.456], [8.12, 1.926, 15.579], [10.184, 4.818, 16.502], [6.906, 8.823, 18.302], [1.51, 1.916, 16.811], [1.668, 5.598, 13.27]]}, "structure_after_r2SCAN": {"cell_angstrom": [10.5, 10.5, 29.0], "elements": "O O Si Si O O O O O Si O O O Si Si Si O O Si O Si O O Si O Si O Si O O O O O O O Si Si O Si O Si Si Si O O O Si Si O Si O O O O Si O O Si O O O O O O Si O O O O O Si O Hf O O O O Hf Hf Hf O O O O O Hf O Hf O Hf O O O O Hf Hf O O Hf O O O Hf Hf Hf O O O O Hf O O Hf O O Hf Hf O O O O O O O O Hf O Hf O O O O Hf O O O Hf Hf O Hf O O Hf O Sc O Sc O O O O Sc O O O Sc O O O O O P Sc O P Sc", "tags": "0101110001010011111010110011101101100000001000010100000110111011010100112212122211112121211122221212111212221122211211221221111211121221222112121111111111111111111111", "positions_angstrom": [[4.548, 9.423, 6.24], [9.834, 3.467, 9.318], [1.286, 8.733, 8.849], [0.614, 2.541, 9.705], [4.322, 3.345, 15.141], [3.433, 1.352, 10.712], [8.358, 1.677, 8.41], [8.595, 7.397, 7.704], [8.01, 4.345, 7.516], [4.647, 6.489, 10.241], [7.079, 8.586, 5.751], [0.367, 1.486, 10.905], [4.397, 6.359, 8.627], [4.321, 5.8, 7.131], [5.46, 8.813, 12.026], [3.496, 0.739, 12.228], [8.831, 8.556, 10.022], [6.521, 5.938, 13.591], [9.218, 5.702, 11.491], [0.946, 1.65, 8.392], [9.363, 7.313, 9.115], [2.76, 8.645, 8.162], [5.928, 1.391, 9.652], [4.169, 3.543, 13.488], [8.089, 6.135, 5.524], [7.242, 4.876, 6.171], [7.098, 9.04, 11.97], [4.449, 2.061, 9.686], [4.732, 10.228, 12.104], [6.336, 0.711, 5.268], [4.864, 8.03, 10.697], [3.243, 5.81, 10.858], [6.229, 2.314, 7.308], [4.938, 8.057, 13.344], [2.807, 3.75, 12.343], [0.662, 1.818, 6.782], [0.393, 9.435, 6.175], [3.767, 2.085, 8.242], [6.037, 2.273, 5.71], [2.039, 2.406, 6.206], [8.977, 3.139, 7.979], [6.831, 1.205, 8.308], [0.728, 10.481, 11.418], [0.237, 0.528, 5.876], [6.647, 10.227, 7.687], [4.456, 2.57, 5.569], [3.451, 2.866, 6.825], [8.666, 8.701, 11.64], [1.895, 8.942, 5.733], [3.042, 4.171, 10.777], [9.952, 2.892, 6.697], [6.951, 3.549, 5.199], [3.434, 4.455, 7.107], [9.718, 8.455, 5.581], [8.378, 7.651, 6.116], [4.423, 3.623, 10.139], [1.779, 3.638, 9.96], [3.227, 8.516, 6.588], [9.88, 9.751, 12.011], [8.068, 4.658, 11.987], [1.991, 0.111, 12.462], [3.613, 6.975, 6.26], [5.566, 3.712, 12.633], [5.912, 5.73, 10.929], [6.135, 9.835, 6.19], [8.971, 5.975, 9.914], [0.512, 7.299, 9.026], [8.872, 7.168, 12.263], [0.296, 9.447, 7.788], [5.799, 5.492, 6.565], [6.491, 4.99, 12.279], [1.327, 9.54, 10.228], [1.641, -0.235, 21.864], [5.476, 8.519, 21.385], [6.877, 1.697, 14.558], [0.273, -0.232, 23.337], [1.05, 5.207, 14.732], [9.478, 1.514, 22.965], [1.641, 6.765, 21.863], [9.478, 8.513, 22.967], [9.15, 8.632, 14.497], [9.445, 1.218, 14.349], [4.465, 10.182, 15.712], [3.944, 1.815, 13.355], [5.521, 6.768, 23.343], [7.804, 6.648, 17.731], [8.333, -0.236, 23.393], [5.149, 4.94, 19.262], [2.753, 1.515, 21.581], [2.881, 6.777, 17.985], [1.259, 5.234, 17.439], [3.894, 5.019, 17.634], [0.274, 6.767, 23.338], [8.333, 3.265, 23.392], [4.226, 8.513, 22.968], [6.89, 6.765, 21.869], [6.047, 1.84, 17.471], [0.226, 5.02, 21.38], [3.239, 9.856, 17.19], [8.001, 1.515, 21.581], [8.215, 0.505, 16.276], [9.411, 10.075, 19.712], [7.61, 3.201, 17.904], [1.641, 3.265, 21.864], [5.457, 8.462, 19.254], [8.332, 6.764, 23.394], [5.522, -0.234, 23.342], [8.002, 5.016, 21.58], [4.151, 6.744, 19.577], [5.107, 1.601, 19.331], [8.004, 8.514, 21.581], [5.522, 3.266, 23.344], [4.225, 5.014, 22.97], [9.679, 9.214, 17.401], [3.797, 5.245, 13.869], [4.226, 1.513, 22.97], [8.091, -0.222, 18.26], [1.742, 8.497, 17.638], [0.227, 8.519, 21.381], [5.475, 5.019, 21.386], [9.49, 6.878, 18.904], [0.273, 3.266, 23.336], [3.081, 3.266, 23.392], [6.636, 7.136, 15.863], [3.064, 1.562, 17.061], [10.613, 1.39, 19.375], [4.102, 3.219, 19.551], [6.89, -0.236, 21.87], [6.681, 6.701, 19.656], [0.966, 3.255, 19.723], [4.353, 8.195, 17.574], [3.081, -0.236, 23.392], [4.979, 6.812, 14.823], [0.226, 1.52, 21.379], [2.754, 8.515, 21.577], [1.404, -0.163, 19.659], [9.477, 5.014, 22.966], [6.89, 3.265, 21.869], [5.475, 1.52, 21.386], [0.243, 5.124, 19.224], [1.46, 6.783, 19.664], [3.08, 6.764, 23.391], [0.236, 8.588, 19.097], [2.753, 5.015, 21.579], [8.172, 6.999, 14.535], [9.004, 6.038, 16.052], [9.968, 9.964, 15.532], [6.619, 4.981, 17.723], [0.21, 5.356, 11.916], [3.233, 6.693, 15.836], [8.716, 1.736, 18.699], [5.096, 1.489, 15.583], [8.538, 2.998, 15.918], [6.668, 3.252, 19.714], [1.515, 2.902, 15.578], [2.859, 4.642, 15.925], [1.547, 0.232, 15.697], [0.524, 1.636, 17.395], [4.179, -0.167, 18.92], [6.595, -0.152, 19.728], [9.279, 4.363, 18.088], [8.256, 1.636, 15.178], [10.261, 4.507, 16.149], [7.063, 8.537, 17.987], [1.67, 1.622, 16.382], [1.798, 5.539, 13.072]]}, "run_times": ["melt and quench of 2 cells with the learned potential PET-MAD, 64 runs (166 atoms): 2,189 to 5,757 s each on 4 vCPUs (AMD EPYC, Intel Xeon).", "r²SCAN relaxation, 128 runs (166 atoms): 149 to 872 s each on 16 vCPUs (AMD EPYC, Intel Xeon).", "HSE06 single point, 4 runs (166 atoms): 520 to 951 s each on 16 vCPUs (AMD EPYC, Intel Xeon)."]}